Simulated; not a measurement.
{"formula": "CaIn2Se4", "space_group": "Cccm", "property": "Bader charges", "method": {"name": "r²SCAN+rVV10, with Bader's analysis of the density", "program": "our DFT code", "known_error": "In our tests on over 100 crystals, our DFT code's and VASP's mean charges of an element differed by 0.01 e in the median, and by about 0.3 e at most, in perchlorates, where our DFT code's match a calculation with all the electrons."}, "notes": ["A Bader charge is not an oxidation state: in a salt it's usually smaller, and in an alloy it also counts how the atoms share the space.", "Our own script averages the atoms' charges, and gives any maximum of the density on a bond between two like atoms of a non-metal or metalloid to those atoms.", "The remaining notes are on the crystal's structure and ground state.", "The gap in r²SCAN+rVV10 is typically 20 to 30% too narrow, by our tests."], "structure": {"cell": {"a": 6.756, "b": 10.603, "c": 10.683}, "sites": [["Ca", "4a", 0, 0, 0.25], ["In", "8l", 0.0039, 0.2774, 0], ["Se", "8k", 0.25, 0.25, 0.1859], ["Se", "8l", 0.2147, 0.9333, 0]], "relaxed_in": "r²SCAN+rVV10", "starting_structure": "a calculated one, made by putting other elements into a structure from the Materials Project or the Crystallography Open Database and relaxing it with the learned potential PET-OMat"}, "values": {"mean_charges_e": {"Ca": 1.56, "In": 1.14, "Se": -0.96}, "mean_basin_volumes_Å3": {"Ca": 15.0, "In": 18.9, "Se": 34.0}}, "ground_state": {"method": "r²SCAN+rVV10", "program": "our DFT code", "energy_above_hull_meV_per_atom": 24, "magnetic_order": "none"}, "run_times": {"this_property": ["Our DFT code, r²SCAN+rVV10 single point with Bader charges (14 atoms, 108 k-points): 41 s on 4 vCPUs (AMD EPYC)."]}}